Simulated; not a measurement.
{"material": "amorphous Hf₆₇Sc₂₈Al₅ oxynitride with 50% N", "nominal_atomic_percent": {"Al": 2.03, "Hf": 27.15, "N": 29.74, "O": 29.74, "Sc": 11.35}, "how_its_cells_were_made": "The learned potential PET-MAD-S 1.6 cooled 6 melts of about 98 atoms (starting temperature 4300 to 4400 K) at 95 to 290 K/ps, with its pressure corrected to DFT's, to 45% of their starting temperature, and then to 300 K in a few ps. VASP, in r²SCAN+rVV10 without spin, then relaxed each glass's atoms and volume at 0 K. Springs kept the hot anions from pairing. So fast a quench leaves more disorder than a real glass has, and the composition may really crystallise or unmix.", "cell": "Number 2 of 6. One cell's values scatter about the glass's.", "atoms_in_the_cell": {"Al": 2, "Hf": 27, "N": 29, "O": 30, "Sc": 11}, "structure": {"method": "A learned potential's quench, last relaxed in r²SCAN+rVV10 by our DFT code.", "cubic_cell_side_angstrom": 10.854, "positions_angstrom": {"Al": [[2.18, 10.73, 0.61], [8.45, 6.98, 9.5]], "Hf": [[2.91, 5.34, 6.02], [7.56, 5.51, 6.83], [8.53, 8.98, 1.68], [4.67, 5.4, 8.78], [3.47, 2.02, 7.0], [3.41, 5.51, 2.49], [10.59, 6.92, 6.98], [7.44, 0.61, 6.82], [1.54, 1.52, 4.62], [8.1, 3.77, 3.4], [2.56, 8.7, 5.34], [4.41, 10.53, 9.54], [6.11, 2.46, 8.65], [5.94, 3.98, 1.1], [0.62, 9.36, 3.0], [0.1, 3.8, 6.52], [2.72, 7.89, 8.59], [8.5, 0.52, 9.67], [5.3, 0.08, 4.85], [9.4, 0.84, 4.21], [5.55, 8.17, 7.28], [0.29, 10.32, 6.86], [1.45, 5.13, 9.54], [8.14, 8.72, 4.97], [0.32, 8.96, 9.96], [9.03, 5.98, 1.34], [2.96, 2.69, 0.02]], "N": [[1.26, 10.31, 4.95], [4.75, 7.47, 9.1], [10.73, 9.67, 0.95], [8.78, 2.01, 2.61], [0.43, 3.51, 8.54], [9.56, 7.41, 5.4], [2.36, 9.8, 9.88], [6.09, 2.93, 2.99], [10.43, 2.23, 5.27], [6.5, 4.42, 8.22], [9.64, 2.04, 10.36], [5.65, 1.65, 6.65], [4.01, 1.73, 9.06], [2.63, 5.85, 8.01], [0.84, 5.6, 5.79], [1.35, 7.12, 9.99], [1.66, 7.78, 3.84], [7.85, 7.58, 0.31], [8.09, 2.01, 8.16], [4.05, 7.2, 6.23], [4.28, 5.19, 4.25], [8.14, 10.77, 0.8], [9.81, 4.79, 2.84], [3.96, 3.76, 1.5], [3.75, 1.47, 4.85], [10.24, 10.61, 8.81], [1.24, 8.54, 7.17], [4.38, 9.17, 4.38], [9.42, 5.09, 7.36]], "O": [[9.19, 10.4, 6.06], [1.31, 4.0, 0.43], [0.24, 0.72, 3.0], [7.3, 4.23, 5.22], [5.11, 9.45, 0.34], [9.82, 7.78, 8.8], [5.53, 5.5, 10.69], [3.71, 0.94, 0.83], [2.08, 2.45, 2.92], [4.18, 9.69, 7.7], [3.35, 4.29, 9.77], [4.56, 7.23, 2.11], [4.24, 3.96, 6.88], [6.48, 2.42, 0.01], [2.04, 3.22, 5.94], [7.28, 7.14, 8.16], [6.74, 7.14, 5.64], [6.6, 9.65, 6.24], [6.52, 0.05, 8.84], [1.27, 1.36, 0.25], [7.34, 5.14, 2.02], [1.6, 0.98, 7.29], [9.18, 5.42, 10.26], [7.14, 8.46, 3.2], [1.56, 5.19, 2.95], [2.42, 9.94, 2.15], [9.98, 7.48, 2.31], [5.37, 0.26, 2.82], [9.39, 9.7, 3.55], [7.35, 0.74, 4.69]], "Sc": [[0.59, 3.64, 2.23], [4.33, 9.39, 2.26], [5.43, 3.45, 5.07], [6.98, 1.2, 1.89], [0.11, 6.34, 3.91], [0.52, 1.51, 9.2], [5.68, 7.5, 0.18], [10.1, 0.91, 1.2], [5.23, 7.2, 4.31], [4.05, 1.96, 2.73], [9.18, 3.66, 9.12]]}}, "density": {"method": "The volume that VASP's r²SCAN+rVV10 gave after the learned potential's quench.", "known_error": "It was 4% from the measured density (root mean square) in 45 oxide glasses and dense films.", "g_per_cm3": 8.12}, "thermal_conductivity": {"method": "Calculated by the harmonic theory of Allen and Feldman, in r²SCAN+rVV10 without spin, by our plane-wave PAW DFT code. That relaxed the cell's atoms again at its volume, to 0.003 eV/Å, and found its force constants by perturbation theory, at 500 eV and Γ. They were interpolated to 4×4×4 wavevectors, with the long-ranged forces of the Born charges. A mode's diffusivity sums its couplings to the others by the heat flux, and we gave that sum's delta function a Gaussian's standard deviation of 1.2 meV, which is four spacings of the lower half of the modes. The modes have Bose–Einstein statistics, and the structure is frozen at every temperature. Anharmonicity, the long free paths of sound waves, any electrons' heat and a film's interfaces are left out.", "known_error": "It usually reads low, and it failed its check on films. For about 55 bulk oxide glasses at room temperature, it gave a median 0.8 of the measured value, and 0.65 to 1.1 for eight in ten. About a quarter of those were measured as diffusivities, which we multiplied by our own heat capacities. For 19 oxide and nitride films the median was 0.8 too, but that range was 0.5 to 1.6, and it predicted the changes between one laboratory's films no better than assuming none. In–Zn and In–Ga–Zn oxides read 0.45 to 0.75, and no oxide of Hf or Zr could be checked. Other temperatures are nearly unchecked, and the cold values can be much lower still, as Si₃N₄'s was at 100 K.", "at_300_k_w_per_m_k": 0.812, "along_x_y_and_z_at_300_k_w_per_m_k": [0.827, 0.824, 0.786], "by_temperature_w_per_m_k": {"100 K": 0.402, "150 K": 0.552, "200 K": 0.667, "250 K": 0.751, "300 K": 0.812, "400 K": 0.889, "500 K": 0.932, "600 K": 0.958}}, "dielectric_response": {"method": "Perturbation theory in r²SCAN+rVV10 by our DFT code, on a shifted 2×2×2 mesh, with the ions' part from the harmonic modes at Γ. One soft mode can dominate that part in a cell.", "known_error": "These weren't themselves checked against measurements. In 356 oxide cells both constants were a median 2% above those of a method in VASP, whose static constant erred by about 25% against measured oxides. That one was 1.6 to 1.8 times too high for five of nine films with much La or Zr, and only 0.4 to 0.6 of the four highest measured constants, those of Nb₂O₅, SrTa₂O₆, LaLuO₃ and a bismuth borate.", "electronic_dielectric_constant": 5.83, "static_dielectric_constant": 22.0, "mean_born_charges_e": {"Al": 2.96, "Hf": 4.68, "N": -3.27, "O": -2.63, "Sc": 3.76}}, "notes_on_the_results": {"remarks": ["3 of the 6 melts showed Bragg peaks at first, and ended amorphous only when cooled again, faster."]}, "run_times": ["r²SCAN+rVV10 relaxation, perturbation theory with a field and Allen–Feldman sums in our DFT code (99 atoms): 787 s on 16 vCPUs (AMD EPYC)."]}